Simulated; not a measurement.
{"formula": "Cs2La2CeSe6", "space_group": "C2/m", "property": "Bader charges", "method": {"name": "r²SCAN+rVV10, with Bader's analysis of the density", "program": "our DFT code", "known_error": "In our tests on over 100 crystals, our DFT code's and VASP's mean charges of an element differed by 0.01 e in the median, and by about 0.3 e at most, in perchlorates, where our DFT code's match a calculation with all the electrons."}, "notes": ["A Bader charge is not an oxidation state: in a salt it's usually smaller, and in an alloy it also counts how the atoms share the space.", "Our own script averages the atoms' charges, and gives any maximum of the density on a bond between two like atoms of a non-metal or metalloid to those atoms.", "The remaining notes are on the crystal's structure and ground state.", "r²SCAN leaves the 4f electron of trivalent Ce at the Fermi level, which can make an insulator a metal. A partly filled 4f shell has several states in r²SCAN, and a calculation can end in one that is up to 0.1 eV per atom above the lowest.", "The gap in r²SCAN+rVV10 is typically 20 to 30% too narrow, by our tests."], "caution": "The crystal's structure or ground state is in some doubt; see the notes after the results.", "values": {"mean_charges_e": {"Cs": 0.8, "La": 1.85, "Ce": 1.87, "Se": -1.2}, "mean_basin_volumes_Å3": {"Cs": 39.7, "La": 22.4, "Ce": 19.7, "Se": 40.8}}, "structure": {"cell": {"a": 7.567, "b": 13.026, "c": 8.796, "beta": 106.97}, "sites": [["Cs", "4g", 0, 0.1704, 0], ["La", "4h", 0, 0.3339, 0.5], ["Ce", "2c", 0, 0, 0.5], ["Se", "4i", 0.2533, 0, 0.3136], ["Se", "8j", 0.2228, 0.16, 0.6865]], "relaxed_in": "r²SCAN+rVV10", "starting_structure": "a calculated one from the Alexandria database"}, "ground_state": {"method": "r²SCAN+rVV10", "program": "our DFT code", "energy_above_hull_meV_per_atom": 49, "magnetic_order": "none"}, "notes_on_the_results": {"notes": ["The basins leave out 6% of the cell, where the density is under 0.001 electrons per bohr³.", "The remaining notes are on the crystal's structure and ground state.", "Its Ce comes out tetravalent, with no moment, which is doubtful in a compound without N, O, F or Cl: in our tests Ce was trivalent in all 30 such compounds that had a gap and a measured structure, though most of their formulas ask for that. So the real crystal, if it exists, may have moments on Ce, and then a narrower gap or none, whatever the method's usual error."]}, "run_times": {"this_property": ["Our DFT code, r²SCAN+rVV10 single point with Bader charges (11 atoms, 100 k-points): 49 s on 16 vCPUs (Intel Xeon)."]}}